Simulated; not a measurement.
{"formula": "MgZn7O8", "space_group": "P3m1", "property": "point defect", "of": {"defect": "Li on Zn's site", "site": ["Zn", "1b", "1/3", "2/3", 0.4987]}, "method": {"name": "r²SCAN supercell at one k-point, searched from several starting structures in PBEsol, corrected for its size, and set against HSE06's band edges", "program": "VASP 6.6.1, with our DFT code for the band edges and the permittivity, and pydefect 0.10.1 for the correction", "known_error": "Twenty-four acceptors' levels were 0.26 eV from measured ones on average, and mostly too deep, and localised holes were up to 0.8 eV too deep; formation energies were 0.5 eV off for Schottky and Frenkel pairs, nearly all in halides, and a like calculation of neutral oxygen vacancies was 0.8 eV off."}, "notes": ["The remaining notes are on the crystal's structure and ground state.", "The gap of an oxide of Zn, Cd, In or tetravalent Sn in r²SCAN is often half the real one."], "caution": "Some of these results are doubtful; see the notes after them.", "structure": {"cell": {"a": 6.478, "c": 5.199}, "sites": [["Mg", "1a", 0, 0, 0], ["Zn", "1b", "1/3", "2/3", 0.4987], ["Zn", "3d", 0.5007, 0.4993, 0.998], ["Zn", "3d", 0.8332, 0.1668, 0.5005], ["O", "1a", 0, 0, 0.3792], ["O", "1b", "1/3", "2/3", 0.8799], ["O", "3d", 0.5001, 0.4999, 0.3796], ["O", "3d", 0.8342, 0.1658, 0.8809]], "relaxed_in": "r²SCAN", "starting_structure": "a calculated one from the Materials Project"}, "values": {"host_band_gap_eV": 2.82, "stable_charges": [0, -1], "further_charges_may_be_stable": true, "transition_levels": [{"charges": "0/-1", "above_valence_band_eV": 0.54, "below_conduction_band_eV": 2.28, "kind": "hole localised at the defect"}], "formation_energy_with_fermi_level_at_valence_band_top_eV": {"+1": 2.1, "0": 1.64, "-1": 2.18}, "formation_energy_with_fermi_level_in_mid_gap_eV": 0.77, "growth_for_these_energies": {"favours_the_defect": "most", "chemical_potentials_from_elements_at_0_K_eV": {"Li": -2.47, "Zn": -2.17}, "in_equilibrium_with": ["the phases into which the crystal would decompose, in its place", "O₂ gas at 1000 K and 1 bar", "solid MgO from the Materials Project", "solid Li₁₀Zn₄O₉ from the Materials Project"]}, "unpaired_electrons": {"0": 1, "-1": 0}}, "ground_state": {"method": "r²SCAN", "program": "our DFT code", "energy_above_hull_meV_per_atom": 12, "magnetic_order": "none"}, "notes_on_the_results": {"notes": ["Charges from +1 to −1 were calculated, in a supercell of 96 atoms whose images lie 10.4 Å apart. There, at one mean-value k-point, away from Γ, VASP relaxed ten defect structures with PBEsol, and then, with r²SCAN, the best at each charge that the defect held. A relaxation stops, often at its first step in the second functional, once it is predicted to gain under 4 meV more in the first or 8 meV in the second, and that gain is counted. One that runs out of steps may have up to 50 meV left. The size correction (after Kumagai and Oba) uses a static permittivity of 8.2 to 9.1 by axis. Of three sites it is on the one that is lowest at a charge of −1, by 0.02 and 0.02 eV in PBEsol. Its other charges were started only there, and on another site its levels may differ.", "Aligned by the mean electrostatic potential, HSE06's valence-band top lies 0.92 eV below r²SCAN's, and its conduction-band bottom 0.36 eV above r²SCAN's, whose gap is 1.54 eV with the supercell's settings. Unless it is said below, a deep level stays put while those edges move, so its depth changes by that edge's shift.", "At the level (0/−1) the hole is localised on a single O (one with 1 Li and 3 Zn neighbours). Its energy is taken from the orbital that it empties, in the distorted cell with that orbital filled, since r²SCAN would spread it out, and moves with the valence-band top from r²SCAN to HSE06. In our tests holes that spread this far over their neighbours came out 0.2 to 0.3 eV too deep in a cell of the usual size. It isn't known whether the defect can turn positive, since no starting structure put a second hole into the first one's distortion.", "At a charge of −1, it has 4 O at 1.97 Å, where Zn had 4 O at 1.97 Å. At a charge of 0 the defect has the localised hole. 48% of its orbital is on one O. The O's 3 bonds to Zn, of 1.93 Å, lengthen by 0.03 Å, and its bond to Li, of 1.98 Å, lengthens by 0.34 Å.", "At a charge of +1 it or the atoms near it can rearrange, but the best such structure that was found misses being stable by 0.45 eV where it comes nearest: it has 4 O at 1.85 to 1.92 Å, where Zn had 4 O at 1.97 Å, and lies 0.3 Å off the site, and 2 O atoms have moved 0.9 Å off their sites.", "These energies put the crystal 12 meV per atom above its competing phases of other formulas, which is within the functional's error, so it is taken as level with them, which narrows the chemical potentials' range or fixes them.", "The following capture's numbers are only for information, and aren't settled, since the carrier is loosely trapped, and in GaN such a one's emission came out 0.8 eV too low. At a charge of 0 the defect can capture an electron from the conduction-band bottom, which frees 2.28 eV. The atoms then move, by 1.6 amu^½ Å in mass-weighted distance, and give 0.58 eV to phonons, so the emission peaks at 1.70 eV. Of that relaxation, 0.22 eV is the correction for the cell's size, mostly for the ions' polarisation beyond it. The motion and its forces are only those within the cell. By the forces that set off that motion, the phonons' mean energy is 52 meV, and so the Huang–Rhys factor is 11. That makes the band 0.41 eV wide at half its height in the cold, and 0.47 eV at 300 K. The two states' parabolas cross 1.2 eV up, which is the classical barrier to capture without light. Any error in HSE06's gap passes into these energies.", "O₂ is taken as no richer than at 1000 K and 1 bar, and all else is at 0 K. With the Fermi level less than 0.64 eV below the conduction-band bottom its energy is below zero, so it would form until it had pushed the Fermi level back.", "Only the nearest neighbours are listed, so longer bonds may be left out. HSE06 often makes so wide a gap too narrow, by a few tenths of an eV or, in the widest, by over 2 eV, so levels may lie further from one edge or both than is given, and one just inside the true gap may be missed. The edges' error also passes into the formation energies of charged states, and of those with a shallow or localised carrier."]}, "run_times": {"this_property": ["Our DFT code, r²SCAN single point (16 atoms, 60 k-points): 10 s on 4 vCPUs (Intel Xeon 6975P-C).", "Our DFT code, HSE06 single point (16 atoms, 60 k-points): 25 s on 16 vCPUs (AMD EPYC).", "Our DFT code, r²SCAN single point with band energies (16 atoms, 150 k-points, bands at 4 k-points): 10 s on 4 vCPUs (AMD EPYC).", "Our DFT code, r²SCAN DFPT Γ-point phonons, permittivity and Born charges with their ground state (16 atoms, 150 k-points, further k-points of its own for the field's response): 1.8 min on 16 vCPUs (Intel Xeon).", "pydefect, finite-size charge corrections, 12 runs: 2 to 5 s each on 4 vCPUs (AMD EPYC), summing to 38 s.", "Its runs, timed or not, include those on the perfect crystal, and any on an element, but not those behind its hull of competing phases."]}}